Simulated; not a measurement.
{"formula": "CsLu7Se11", "space_group": "Cmce", "property": "relaxed structure and ground state", "method": {"name": "r²SCAN+D4", "program": "dft", "in_general": "The crystal is relaxed with density functional theory in a plane-wave PAW code, using r²SCAN+D4, with spin. That is r²SCAN, a meta-GGA functional, with the D4 correction for dispersion forces. DFT starts from a learned potential's guess (PET-MAD or PET-OMat) where that lies near the starting structure, and from the starting structure too where the guess goes far. A few collinear magnetic orders are tried wherever a moment survives, and the relaxation keeps the starting symmetry unless such an order lowers it. All this is at 0 K, for perfectly ordered crystals, without zero-point energy, spin–orbit coupling or a Hubbard U. D4 adds an attraction between pairs of atoms, whose strength goes by their elements, their numbers of neighbours and their estimated charges, and a term for triples. For many elements the pairs' strength can change abruptly with the number of neighbours, which put steps of up to 40 meV per atom in the energies of their measured crystals as we scaled the cells. Such steps turned up with Be, Na, Mg, K, Ca, Cr, Mn, Fe, Co, Ni, Rb, Sr, Tc, Ru, Pd, In, Sn, Cs, Ba, Eu, Re, Os, Tl and Pb, though seldom with some of them. Smaller ones, of up to about 7 meV per atom, also turned up with some of the other elements, most often Mo and W."}, "notes": ["The dispersion term of r²SCAN+D4 can change abruptly with an atom's number of neighbours. As we scaled measured crystals' cells, this put steps of up to 5 meV per atom in the energies of some with Cs. We didn't check this crystal or its elements' references for such a step. One could make its cell and energy wrong."], "structure": {"cell": {"a": 15.867, "b": 13.844, "c": 19.502}, "sites": [["Cs", "8f", 0, 0.0861, 0.0945], ["Lu", "8c", 0.25, 0.25, 0], ["Lu", "8d", 0.3753, 0, 0], ["Lu", "8f", 0, 0.0947, 0.675], ["Lu", "16g", 0.1266, 0.1741, 0.3282], ["Lu", "16g", 0.2459, 0.0816, 0.8404], ["Se", "8e", 0.25, 0.2599, 0.25], ["Se", "8f", 0, 0.0758, 0.4108], ["Se", "8f", 0, 0.2384, 0.2466], ["Se", "16g", 0.1246, 0.1635, 0.582], ["Se", "16g", 0.1269, 0.1705, 0.9171], ["Se", "16g", 0.1287, 0.0015, 0.7467], ["Se", "16g", 0.2463, 0.0858, 0.4172]], "relaxed_in": "r²SCAN+D4", "starting_structure": "a measured one from the Crystallography Open Database", "before_relaxation": {"space_group": "Cmce", "cell": {"a": 15.849, "b": 13.858, "c": 19.509}, "sites": [["Cs", "8f", 0, 0.0869, 0.0931], ["Lu", "8c", 0.25, 0.25, 0], ["Lu", "8d", 0.3752, 0, 0], ["Lu", "8f", 0, 0.0953, 0.6754], ["Lu", "16g", 0.1266, 0.1742, 0.3281], ["Lu", "16g", 0.2456, 0.0816, 0.8405], ["Se", "8e", 0.25, 0.2606, 0.25], ["Se", "8f", 0, 0.0756, 0.4104], ["Se", "8f", 0, 0.237, 0.2459], ["Se", "16g", 0.1244, 0.1634, 0.5818], ["Se", "16g", 0.1264, 0.1703, 0.9175], ["Se", "16g", 0.1288, 0.0015, 0.7468], ["Se", "16g", 0.2468, 0.0861, 0.417]]}}, "values": {"volume_Å3_per_atom": 28.18, "density_g_per_cm3": 6.9, "formation_energy_eV_per_atom": -2.087, "band_gap_eV": 1.84, "least_direct_gap_eV": 1.95, "magnetic_order": "none"}, "measured": ["Measured at an unlisted temperature: a = 15.849 Å, b = 13.858 Å and c = 19.509 Å (Lin et al., Inorganic Chemistry, 2012; COD 4328907). The relaxed volume is the same. In the measured cell, the relaxed fractional coordinates put every atom within 0.03 Å of its measured place."], "notes_on_the_results": {"notes": ["Relaxed CsLu₇Se₁₁: space group Cmce, 76 atoms in the primitive cell, 28.18 Å³ per atom, 6.90 g/cm³", "Neighbours: Cs has 11 Se at 3.64 to 4.17 Å. Lu1, Lu2, Lu3 and Lu4 have 6 Se at 2.70 to 2.91 Å [LuSe₆ octahedron, angles 84 to 98°]. Lu5 has 6 Se at 2.71 to 2.84 Å and 1 Lu at 3.53 Å [LuSe₆ octahedron, angles 85 to 96°]. Se1 has 4 Lu (2 at 2.75 and 2 at 2.81 Å). Se2 has 5 Lu (2 at 2.84, 1 at 2.89 and 2 at 2.91 Å). Se3 has 3 Lu (1 at 2.70 and 2 at 2.71 Å) and 1 Cs at 3.64 Å. Se4 and Se6 have 4 Lu at 2.77 to 2.85 Å and 1 Cs at 3.90 to 4.00 Å. Se5 has 3 Lu (1 at 2.71 and 2 at 2.76 Å) and 2 Cs at 4.09 and 4.17 Å. Se7 has 4 Lu at 2.76 to 2.85 Å and 1 Cs at 4.03 Å.", "Formation energy: −2.087 eV per atom, from bcc Cs (space group Im-3m), hcp Lu (space group P6_3/mmc, ferromagnetic in r²SCAN+D4, unlike the real metal; the moments lower it by about 25 meV per atom) and trigonal Se (space group P3_121).", "Magnetism: no moments survive from a start with parallel spins.", "Band gap (r²SCAN+D4): 1.84 eV, indirect, from Γ to the zone-boundary point k = (1, 0, 0). The least direct gap is 1.95 eV, at the zone-boundary point k = (1, 0, 0). Here k is in the reciprocal axes of the conventional cell."]}, "run_times": {"this_calculation": ["The learned potential PET-MAD, first guess at the structure, which DFT may not use (76 atoms): 16 s on 4 vCPUs (AMD EPYC).", "r²SCAN+D4 single point, 2 runs (76 atoms): 65 s (18 k-points) and 4.1 min (8 k-points, spin-polarised) on 16 vCPUs.", "r²SCAN+D4 relaxation (76 atoms, 8 k-points, 5 steps): 3.0 min on 16 vCPUs (Intel Xeon).", "r²SCAN+D4 single point with band energies, 2 runs (76 atoms, 8 k-points): 89 s (bands at 8 k-points) and 97 s (bands at 13 k-points) on 16 vCPUs.", "Together these used 3.0 vCPU-hours."]}}